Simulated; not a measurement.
{"formula": "La2CuInSe4", "space_group": "Cmcm", "property": "spin–orbit splittings at the band edges", "method": {"name": "r²SCAN with spin–orbit coupling", "program": "dft", "known_error": "In our tests on 11 semiconductors with no atom heavier than tellurium, r²SCAN's split-off energies were typically 5% under the measured ones (in Carrier and Wei, arXiv:cond-mat/0403409), while its gaps are usually too narrow, and its spin splittings have had only one test against measurement (Sakano et al., arXiv:1205.3005)."}, "notes": ["The bands, and so the gap, were made self-consistent with spin–orbit coupling, with no atom moved.", "The crystal has an inversion, which with time reversal keeps every level twofold, so no band's spins are split.", "Coordinates of k are in the reciprocal axes of the conventional cell.", "The remaining notes are on the crystal's structure and ground state.", "r²SCAN+rVV10 puts Cu's and Ag's filled d levels too high, so such a compound's gap is typically 0.6 to 1.1 eV too narrow, and can close."], "structure": {"cell": {"a": 4.247, "b": 14.494, "c": 14.606}, "sites": [["La", "8f", 0, 0.3649, 0.0628], ["Cu", "4c", 0, 0.8403, 0.25], ["In", "4c", 0, 0.107, 0.25], ["Se", "4a", 0, 0, 0], ["Se", "4c", 0, 0.4354, 0.25], ["Se", "8f", 0, 0.2668, 0.6197]], "relaxed_in": "r²SCAN+rVV10", "starting_structure": "a calculated one from the Open Quantum Materials Database"}, "values": {"r²SCAN_gap_without_the_coupling_eV": 0.96, "r²SCAN_gap_with_the_coupling_eV": 0.95, "valence_top_at": "Γ", "conduction_bottom_at": "zone-boundary point k = (0, 1, 0)", "valence_spin_splitting_meV": 0, "valence_spin_splitting_coefficient_α_eV_Å": 0, "conduction_spin_splitting_meV": 0, "conduction_spin_splitting_coefficient_α_eV_Å": 0}, "ground_state": {"method": "r²SCAN+rVV10", "program": "dft", "energy_above_hull_meV_per_atom": 115, "magnetic_order": "none"}, "notes_on_the_results": {"notes": ["Without the coupling, neither edge is a threefold level that lies clear of the other bands, so no split-off energy is given."]}, "run_times": {"this_property": ["r²SCAN single point, 2 runs (16 atoms): 14 s (24 k-points) and 23 s (96 k-points) on 4 vCPUs (Intel Xeon).", "r²SCAN single point with band energies, 2 runs (16 atoms, 80 k-points): 12 s (bands at 15 k-points) and 21 s (bands at 84 k-points) on 16 vCPUs (AMD EPYC).", "r²SCAN+SOC single point with band energies (16 atoms, 48 k-points, with a search for the band edges over many further k-points): 41 s on 16 vCPUs (AMD EPYC).", "Together these used 22 vCPU-minutes."]}}